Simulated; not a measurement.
{"formula": "Mn2RhAuN", "space_group": "P4/mmm", "property": "Mössbauer parameters", "of": {"nucleus": "197Au"}, "method": {"name": "r²SCAN", "program": "dft", "known_error": "Those of linear gold(I) were 11 to 38% too small, and those of square-planar gold(III) up to 1.9 mm/s off, most of all where the measured one is near zero. These runs use the DFT code's usual PAW data, as the ground state did."}, "notes": ["The hyperfine field rests on the calculated magnetic order, leaves out its orbital and dipolar parts, which can be as large, and isn't given as a value. It has hardly been tested at this nucleus, and may be several times off.", "Spin–orbit coupling is left out, which can move the gradients at and beside Au. In our tests it moved some heavy elements' by next to nothing, and Bi's in Bi₂Se₃ by over half.", "The gradients are those of the magnetic state, whose order, uneven filling of the orbitals or slight distortion can give a site a gradient or an asymmetry that the structure's symmetry forbids.", "The line was fitted to shifts from −1.47 to +2.45 mm/s, so one outside that range may be further off.", "The remaining notes are on the crystal's structure and ground state.", "r²SCAN can give a metal moments that are too large, or that the real one lacks, and can choose the wrong order.", "r²SCAN's large moments on Mn made several metals' volumes over 5% too large in our tests."], "structure": {"cell": {"a": 3.987, "c": 4.107}, "sites": [["Mn", "2e", 0, 0.5, 0.5], ["Rh", "1a", 0, 0, 0], ["Au", "1c", 0.5, 0.5, 0], ["N", "1b", 0, 0, 0.5]], "relaxed_in": "r²SCAN", "starting_structure": "a calculated one from the Alexandria database"}, "values": {"sites": {"Au": {"isomer_shift_mm_per_s": null, "quadrupole_splitting_mm_per_s": 1.25, "Vzz_1e21_V_per_m2": 11.8, "asymmetry": 0, "Vzz_axis": "along c", "contact_hyperfine_field_T": null}}}, "ground_state": {"method": "r²SCAN", "program": "dft", "energy_above_hull_meV_per_atom": 1, "magnetic_order": "antiferromagnetic"}, "notes_on_the_results": {"notes": ["The parameters are for atoms at rest. Velocities are for the γ ray of 77.3 keV. The splitting has the sign of eQVzz, for the ground level's tabulated quadrupole moment Q of +547 mb (Stone, IAEA, INDC(NDS)-0833, 2021).", "At Au the isomer shift comes out as +2.63 mm/s.", "At Au the calculation gives a contact hyperfine field of zero.", "By Löwdin's projections in the DFT code, Au's d orbitals hold 9.69 electrons, and dxy + dx²−y² − (dxz + dyz)/2 − dz² is +0.02, with z along the axis of Vzz. These counts move charge from anions to cations, so they compare only between sites with like neighbours, and to about 0.03 electron. A positive imbalance makes Vzz more positive, but uneven p orbitals, which aren't counted, often outweigh it.", "The isomer shift is against a source in Pt, from the density at the nucleus by a straight line that is fitted to the measured shifts of 12 sites. It misses those by nearly a fifth of their range, so the shift isn't given as a value."]}, "run_times": {"this_property": ["r²SCAN single point with electric field gradients (10 atoms, 3,072 k-points, spin-polarised): 46 s on 16 vCPUs (Intel Xeon).", "r²SCAN single point with electric field gradients on a coarser k-mesh as a check (10 atoms, 1,440 k-points, spin-polarised): 1.7 min on 4 vCPUs (Intel Xeon).", "r²SCAN single point (10 atoms, 648 k-points, spin-polarised): 62 s on 4 vCPUs (Intel Xeon).", "Together these used 23 vCPU-minutes."]}}